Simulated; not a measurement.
{"formula": "Pm4SmN5", "space_group": "I4", "property": "refractive index and optical absorption", "method": {"name": "r²SCAN by independent particles, moved to HSE06's gap, without excitons, local fields, phonons or spin–orbit coupling", "program": "our DFT code", "known_error": "We have no test with 4f electrons held in the core, and in our tests on 54 other crystals with direct gaps over 1.2 eV, it missed the refractive index measured below the gap by 3% on average."}, "notes": ["The onsets share the error of HSE06's gap. In our tests on six semiconductors with 4f electrons in the core, HSE06's gap was narrower than the measured one, mostly an edge of absorption, by 0.35 eV on average and by up to 0.6.", "Coordinates of k are in the reciprocal axes of the conventional cell.", "The remaining notes are on the crystal's structure and ground state.", "Pm and Sm are calculated as trivalent, with their 4f electrons held in the core, so those moments and levels are left out. Their PAW files are pslibrary's, regenerated with an added f projector that was set by agreement with VASP.", "Sm's empty 4f level may really lie below the conduction band, and narrow the gap."], "caution": "Some of these results are doubtful; see the notes after them.", "structure": {"cell": {"a": 8.046, "c": 5.102}, "sites": [["Pm", "8c", 0.1002, 0.2997, 0], ["Sm", "2a", 0, 0, 0.4995], ["N", "2a", 0, 0, 0.0121], ["N", "8c", 0.0995, 0.2986, 0.5105]], "relaxed_in": "r²SCAN", "starting_structure": "a calculated one from the Alexandria database"}, "values": {"refractive_index_at_long_wavelengths": 3.48, "electronic_permittivity": 12.1, "refractive_index_at_589_nm": 2.78, "refractive_index_at_589_nm_by_polarisation": {"across c": 2.76, "along c": 2.84}, "birefringence_at_long_wavelengths": 0.271, "birefringence_at_589_nm": 0.081, "abbe_number": null, "onset_of_direct_absorption_at_1_per_μm_eV": 0.81, "onset_above_band_gap_eV": 0.16, "onset_of_direct_absorption_at_10_per_μm_eV": 1.07, "direct_absorption_at_589_nm_per_μm": 25, "efficiency_of_an_ideal_solar_cell_0.5_μm_thick_by_direct_absorption_percent": 18.4}, "ground_state": {"method": "r²SCAN", "program": "our DFT code", "energy_above_hull_meV_per_atom": 0, "magnetic_order_without_4f_moments": "none"}, "notes_on_the_results": {"notes": ["Every transition is moved up by 0.50 eV, which makes the least direct gap 0.81 eV, as in HSE06. The band gap in HSE06 is 0.65 eV, and without phonons nothing is absorbed between the two.", "The transition across r²SCAN's least direct gap, at the zone-boundary point k = (1, 0, 0), is allowed: its Kane energy 2|p|²/m is 2.62 eV, as a mean over polarisations (3.9 across c and 0.00 along c). That is summed over the 2 transitions within about 0.03 eV of the lowest.", "Some polarisation reaches 1 per μm at 0.81 eV, and at 1.02 eV all of them do, a spread of 0.21 eV. By axis, it is first reached at 0.81 eV across c and 1.02 eV along c.", "Up to 8 eV, the mean ε₂, smoothed by 0.1 eV, has a peak of 9.2 at 1.3 eV.", "Light of 589 nm lies above the direct gap, so the index there is the real part of a complex one, which we haven't tested and which can change fast with the wavelength. The mean index doesn't rise from 656 nm to 486, where it is 2.91 and 2.64, so it has no Abbe number.", "Sunlight (AM1.5G) offers 61.1 mA/cm² above the band gap of 0.65 eV, of which a film 500 nm thick on a mirror, with no reflection at its front, absorbs 53.5 by direct transitions. With only the radiative loss of a perfect absorber with that gap, a film's efficiency would be 18.4%. That is as uncertain as the absorption near the edge.", "The shift exceeds the gap that it corrects, so the strength of the absorption near the edge is uncertain. The 4f electrons of Pm and Sm are held in the core, so every transition from or to them is missing, and the real crystal can absorb light below these onsets.", "The remaining notes are on the crystal's structure and ground state.", "In r²SCAN, a gap as narrow as this crystal's is often half the real one, or less."]}, "run_times": {"this_property": ["Our DFT code, HSE06 single point with band energies, 2 runs (10 atoms, 6×6×6 k-mesh): 5.1 min (bands at 3 k-points) and 7.3 min (bands at 4 k-points) on 16 vCPUs (Intel Xeon).", "Our DFT code, r²SCAN single point with independent-particle optics (10 atoms, 180 k-points, 90-point k-mesh for the optics, 100 bands, k·p interpolation between the k-points): 39 s on 4 vCPUs (AMD EPYC).", "Our DFT code, r²SCAN single point with independent-particle optics (10 atoms, 180 k-points, 1 k-point for the optics, 38 empty bands): 17 s on 4 vCPUs (AMD EPYC).", "Together these used 3.4 vCPU-hours."]}}